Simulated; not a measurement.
{"formula": "LaAgPb", "space_group": "P6_3mc", "property": "band gap", "method": {"name": "HSE06, without phonons or spin–orbit coupling, but for the values that name the coupling", "program": "dft", "known_error": "In our tests HSE06 closed several narrow gaps, of up to 0.3 eV, and an optical one of 0.75 eV. A zero can also be false where the real crystal has a lower symmetry."}, "caution": "The crystal's structure or ground state is in some doubt; see the notes after the results.", "values": {"band_gap_eV": 0.0, "band_gap_with_spin_orbit_eV": 0.0}, "structure": {"cell": {"a": 4.905, "c": 7.951}, "sites": [["La", "2a", 0, 0, 0], ["Ag", "2b", "1/3", "2/3", 0.1978], ["Pb", "2b", "1/3", "2/3", 0.7832]], "relaxed_in": "r²SCAN", "starting_structure": "a calculated one from the Materials Project"}, "ground_state": {"method": "r²SCAN", "program": "dft", "energy_above_hull_meV_per_atom": 0, "band_gap_eV": 0.0, "band_gap_with_spin_orbit_eV": 0.0, "magnetic_order": "none"}, "notes_on_the_results": {"notes": ["The valence and conduction bands overlap, by at least 0.66 eV.", "When HSE06 is made self-consistent with spin–orbit coupling, any gap is still under 0.05 eV.", "The remaining notes are on the crystal's structure and ground state.", "Learned potentials relaxed some other structures of this formula and put them higher, and DFT didn't calculate them, so one may still be lower.", "Spin–orbit coupling takes the ground state's density of states at the Fermi level from 0.07 to 0.10 per eV per atom."]}, "run_times": {"this_property": ["HSE06 single point with band energies (6 atoms, 144 k-points, bands at 3 k-points): 68 s on 16 vCPUs (AMD EPYC).", "HSE06+SOC single point with band energies (6 atoms, 144 k-points, bands at 1 k-point): 8.5 min on 16 vCPUs (AMD EPYC).", "Together these used 2.6 vCPU-hours."]}}